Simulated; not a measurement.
{"material": "La₀.₅Bi₀.₅ScO₃/K₀.₅Na₀.₅NbO₃ on La₀.₅Y₀.₅Al₀.₂₅Lu₀.₇₅O₃(001)", "family": "junctions of perovskite oxides", "design": {"substrate": "La0.5Y0.5Al0.25Lu0.75O3", "face": "001", "first": "La0.5Bi0.5ScO3", "second": "K0.5Na0.5NbO3"}, "junction": "La₀.₅Bi₀.₅ScO₃/K₀.₅Na₀.₅NbO₃ on La₀.₅Y₀.₅Al₀.₂₅Lu₀.₇₅O₃(001)", "structure": "perovskite", "substrate": "La₀.₅Y₀.₅Al₀.₂₅Lu₀.₇₅O₃", "face": "(001)", "method": {"program": "dft", "version": "0.2.0 for most permittivities and relaxations of superlattices", "settings": "PAW at 520 eV. Each layer is relaxed in r²SCAN as a strained bulk crystal. Its band edges are those of a dielectric-dependent hybrid, which is PBE0 with its share of exact exchange set once to the inverse of the layer's electronic permittivity in r²SCAN. r²SCAN adds the shifts from a finer k-mesh and from spin–orbit coupling. The potentials at the atoms of an r²SCAN superlattice line up the two layers, whose middles are held while the interfaces relax, and the barriers are the mean of its two interfaces'."}, "check_against_measurements": {"summary": "The barrier for holes was compared with five measured junctions (Schafranek et al., 2011; Treske et al., 2015; Baniecki et al., 2017; Kim et al., 2019; Hoffmann et al., 2026), which are too few for a verdict. Two of the five are photoemission values that their authors think 0.3 and 0.4 eV too small, and two more junctions were left out since laboratories disagree. Its mean error was 0.58 eV in a value, more than the measured values' mean size of 0.34 eV, and 0.43 eV in a change between two junctions, which beats predicting no change (0.73 eV) only through one of the five. Two barriers calculated as 1.1 eV were measured as 0.16 and 0.30 eV, and one calculated as −0.54 eV as 0.15 eV. HSE06, which hadn't been chosen beforehand, did better on the same five, with 0.37 eV in a value and 0.16 eV in a change. The barrier for electrons did worse than predicting no change, with a mean error of 1.2 eV on six junctions, whose values were derived from valence offsets and gaps, or from tunnelling fits that their authors call underestimates (Kim et al., 2017 and 2019; Cho et al., 2021). Alloys and the gaps are unchecked.", "properties": {"barrier for holes": {"bar": "missed, with too few cases, an error in a change of 0.43 eV, against a bar of 0.35 and 0.73 for predicting no change, and an error in a value of 0.58 eV, against a bar of 0.17", "least_change_taken_as_resolved": "0.75 eV"}}, "failed": {"barrier for electrons": "an error in a change of 0.83 eV, against a bar of 0.13 and 0.27 for predicting no change"}}, "warnings": "An alloy is one small ordered cell, the interfaces are undoped, and the atoms don't vibrate. Whether a layer could be grown, or would relax its strain, separate or take another structure, is untested. Each bulk layer keeps a centre of inversion, so a ferroelectric is calculated unpolarised. The superlattice's free planes can polarise. In five junctions with a titanate, barring their moves in the plane changed the r²SCAN line-up by up to 0.05 eV. Relaxed in the DFT code's r²SCAN, eleven alloys' lattice constants lay from 0.1% below to 0.8% above the interpolated ones, so an alloy's strains can be out by that much. Two B cations in equal amounts are in rock-salt order, whose gap may be far from a random alloy's. The layers share an AO plane at one interface and a BO₂ plane at the other, and the barriers are the mean of the two. Those planes leave no charge even where the cations' valences differ, so any electron gas is left out.", "definitions": "The barrier for electrons is the second layer's conduction edge less the first's, and that for holes is the first's valence edge less the second's. Of the four methods, the last is the result, and the only one that the check against measurements speaks of. The substrate only sets the lattice in the plane. Strain is positive under tension, against a lattice that in an alloy is interpolated linearly between calculated ones.", "barriers_from_the_first_layer_into_the_second_eV": {"r²SCAN": {"electrons": -2.216, "holes": 0.617}, "HSE06": {"electrons": -2.293, "holes": 0.839}, "dielectric-dependent hybrid": {"electrons": -2.293, "holes": 0.711}, "that hybrid with spin–orbit coupling": {"electrons": -1.663, "holes": 0.709}}, "calculated_alignment": "staggered (type II)", "layers": [{"material": "La₀.₅Bi₀.₅ScO₃", "is_an_ordered_model_of_an_alloy": true, "strains_along_the_cell_vectors_in_the_plane_percent": [-0.24, -0.24], "principal_strains_in_the_plane_percent": [-0.24, -0.24], "strain_along_the_growth_percent": 0.37, "mean_bonds_A": {"Sc–O": 2.112}, "mean_B_O_B_angles_degrees": {"in the plane": 146.0, "across the plane": 146.4}, "electronic_permittivity_r2scan": 5.33, "share_of_exact_exchange": 0.188, "orbitals_of_the_edges_r2scan": {"valence": {"O 2p": 0.801, "La 5d": 0.007, "La 4f": 0.01, "Bi 6s": 0.162, "Bi 6p": 0.013}, "conduction": {"O 2s": 0.058, "O 2p": 0.151, "Sc 3d": 0.21, "La 5d": 0.021, "La 4f": 0.03, "Bi 6p": 0.516}}, "gap_eV": {"r²SCAN": 3.519, "HSE06": 4.249, "dielectric-dependent hybrid": 4.502, "that hybrid with spin–orbit coupling": 3.837}, "structure_before_relaxing_A": {"symbols": ["O", "O", "O", "O", "O", "O", "O", "O", "O", "O", "O", "O", "Sc", "Sc", "Sc", "Sc", "La", "Bi", "La", "Bi"], "cell": [[5.701, 0.0, 0.0], [0.0, 5.701, 0.0], [0.0, 0.0, 8.093902]], "positions": [[1.282725, 1.567775, -0.202353], [4.133225, 1.282725, 0.202353], [1.567775, 4.418275, -0.202353], [4.418275, 4.133225, 0.202353], [0.285042, 0.0, 2.023476], [2.565458, 2.8505, 2.023476], [1.282725, 1.567775, 4.249305], [4.133225, 1.282725, 3.844598], [1.567775, 4.418275, 4.249305], [4.418275, 4.133225, 3.844598], [-0.285042, 0.0, 6.070427], [3.135542, 2.8505, 6.070427], [0.0, 0.0, 0.0], [2.8505, 2.8505, 0.0], [0.0, 0.0, 4.046951], [2.8505, 2.8505, 4.046951], [2.8505, 0.0, 2.023476], [0.0, 2.8505, 2.023476], [2.8505, 0.0, 6.070427], [0.0, 2.8505, 6.070427]]}, "structure_after_relaxing_A": {"symbols": ["O", "O", "O", "O", "O", "O", "O", "O", "O", "O", "O", "O", "Sc", "Sc", "Sc", "Sc", "La", "Bi", "La", "Bi"], "cell": [[5.701, 0.0, 0.0], [0.0, 5.701, 0.0], [0.0, 0.0, 8.112242]], "positions": [[1.131625, 1.72374, 7.611281], [3.941746, 1.104277, 0.348063], [1.759254, 4.596723, 7.76418], [4.569375, 3.97726, 0.500961], [0.539073, 0.19189, 2.028061], [2.215555, 2.994012, 2.028061], [1.131625, 1.72374, 4.557082], [3.941746, 1.104277, 3.708059], [1.759254, 4.596723, 4.404184], [4.569375, 3.97726, 3.55516], [5.161927, -0.19189, 6.084182], [3.485445, 2.706988, 6.084182], [-0.0, -0.0, -0.0], [2.8505, 2.8505, -0.0], [-0.0, -0.0, 4.056121], [2.8505, 2.8505, 4.056121], [2.884249, -0.227752, 2.028061], [-0.060918, 2.666372, 2.028061], [2.816751, 0.227752, 6.084182], [0.060918, 3.034628, 6.084182]]}}, {"material": "K₀.₅Na₀.₅NbO₃", "is_an_ordered_model_of_an_alloy": true, "strains_along_the_cell_vectors_in_the_plane_percent": [2.32, 2.32], "principal_strains_in_the_plane_percent": [2.32, 2.32], "strain_along_the_growth_percent": 0.28, "mean_bonds_A": {"Nb–O": 2.002}, "mean_B_O_B_angles_degrees": {"in the plane": 179.0, "across the plane": 180.0}, "electronic_permittivity_r2scan": 5.67, "share_of_exact_exchange": 0.176, "orbitals_of_the_edges_r2scan": {"valence": {"O 2p": 0.999}, "conduction": {"Nb 4d": 0.999}}, "gap_eV": {"r²SCAN": 1.92, "HSE06": 2.796, "dielectric-dependent hybrid": 2.92, "that hybrid with spin–orbit coupling": 2.883}, "structure_before_relaxing_A": {"symbols": ["O", "O", "O", "O", "O", "O", "O", "O", "O", "O", "O", "O", "Nb", "Nb", "Nb", "Nb", "K", "Na", "K", "Na"], "cell": [[5.701, 0.0, 0.0], [0.0, 5.701, 0.0], [0.0, 0.0, 7.772527]], "positions": [[1.282725, 1.567775, -0.194313], [4.133225, 1.282725, 0.194313], [1.567775, 4.418275, -0.194313], [4.418275, 4.133225, 0.194313], [0.28505, 0.0, 1.943132], [2.56545, 2.8505, 1.943132], [1.282725, 1.567775, 4.080577], [4.133225, 1.282725, 3.691951], [1.567775, 4.418275, 4.080577], [4.418275, 4.133225, 3.691951], [-0.28505, 0.0, 5.829395], [3.13555, 2.8505, 5.829395], [0.0, 0.0, 0.0], [2.8505, 2.8505, 0.0], [0.0, 0.0, 3.886264], [2.8505, 2.8505, 3.886264], [2.8505, 0.0, 1.943132], [0.0, 2.8505, 1.943132], [2.8505, 0.0, 5.829395], [0.0, 2.8505, 5.829395]]}, "structure_after_relaxing_A": {"symbols": ["O", "O", "O", "O", "O", "O", "O", "O", "O", "O", "O", "O", "Nb", "Nb", "Nb", "Nb", "K", "Na", "K", "Na"], "cell": [[5.701, 0.0, 0.0], [0.0, 5.701, 0.0], [0.0, 0.0, 7.902234]], "positions": [[1.413089, 1.4374, 7.902117], [4.288487, 1.437975, 0.000125], [1.412513, 4.263025, 7.902109], [4.287911, 4.2636, 0.000117], [0.000295, 3.7e-05, 1.975558], [2.850308, 2.850487, 1.975558], [1.413089, 1.4374, 3.951234], [4.288487, 1.437975, 3.950992], [1.412513, 4.263025, 3.951241], [4.287911, 4.2636, 3.951], [5.700705, -3.7e-05, 5.926675], [2.850692, 2.850513, 5.926675], [0.0, 0.0, 0.0], [2.8505, 2.8505, 0.0], [0.0, 0.0, 3.951117], [2.8505, 2.8505, 3.951117], [2.850565, 2.6e-05, 1.975558], [-1.4e-05, 2.850198, 1.975558], [2.850435, -2.6e-05, 5.926675], [1.4e-05, 2.850802, 5.926675]]}}], "superlattice": {"thicknesses_A": {"K₀.₅Na₀.₅NbO₃": 21.7, "La₀.₅Bi₀.₅ScO₃": 26.4}, "atoms_held": [1, 3, 6, 8, 11, 14, 17, 20, 23, 26, 29, 31, 34, 36, 39, 42, 45, 48, 51, 53, 56, 59, 63, 66, 70, 73, 76, 79, 82, 85, 89, 92, 95, 98, 102, 105, 108, 111, 115, 118], "structure_before_relaxing_A": {"symbols": ["O", "O", "O", "O", "O", "O", "O", "O", "O", "O", "O", "O", "O", "O", "O", "O", "O", "O", "O", "O", "O", "O", "O", "O", "O", "O", "O", "O", "O", "O", "O", "O", "O", "Nb", "Nb", "Nb", "Nb", "Nb", "Nb", "Nb", "Nb", "Nb", "Nb", "Nb", "K", "K", "K", "Na", "Na", "Na", "K", "K", "Na", "Na", "Na", "O", "O", "O", "O", "O", "O", "O", "O", "O", "O", "O", "O", "O", "O", "O", "O", "O", "O", "O", "O", "O", "O", "O", "O", "O", "O", "O", "O", "O", "O", "O", "O", "O", "O", "O", "O", "O", "O", "O", "Sc", "Sc", "Sc", "Sc", "Sc", "Sc", "Sc", "Sc", "Sc", "Sc", "Sc", "Sc", "Sc", "La", "La", "La", "Bi", "Bi", "Bi", "La", "La", "La", "La", "Bi", "Bi", "Bi"], "cell": [[5.701, 0.0, 0.0], [0.0, 5.701, 0.0], [0.0, 0.0, 48.09593]], "positions": [[1.413089, 1.4374, 48.095813], [1.413089, 1.4374, 7.902117], [1.413089, 1.4374, 15.804351], [4.288487, 1.437975, 7.902359], [4.288487, 1.437975, 15.804593], [1.412513, 4.263025, 48.095805], [1.412513, 4.263025, 7.902109], [1.412513, 4.263025, 15.804343], [4.287911, 4.2636, 7.902351], [4.287911, 4.2636, 15.804585], [0.000295, 3.7e-05, 1.975558], [0.000295, 3.7e-05, 9.877792], [0.000295, 3.7e-05, 17.780026], [2.850308, 2.850487, 1.975558], [2.850308, 2.850487, 9.877792], [2.850308, 2.850487, 17.780026], [1.413089, 1.4374, 3.951234], [1.413089, 1.4374, 11.853468], [1.413089, 1.4374, 19.755702], [4.288487, 1.437975, 3.950992], [4.288487, 1.437975, 11.853226], [4.288487, 1.437975, 19.75546], [1.412513, 4.263025, 3.951241], [1.412513, 4.263025, 11.853475], [1.412513, 4.263025, 19.755709], [4.287911, 4.2636, 3.951], [4.287911, 4.2636, 11.853234], [4.287911, 4.2636, 19.755468], [5.700705, 5.700963, 5.926675], [5.700705, 5.700963, 13.828909], [2.850692, 2.850513, 5.926675], [2.850692, 2.850513, 13.828909], [2.850692, 2.850513, 21.731143], [-0.0, -0.0, 0.0], [-0.0, -0.0, 7.902234], [-0.0, -0.0, 15.804468], [2.8505, 2.8505, 7.902234], [2.8505, 2.8505, 15.804468], [-0.0, -0.0, 3.951117], [-0.0, -0.0, 11.853351], [-0.0, -0.0, 19.755585], [2.8505, 2.8505, 3.951117], [2.8505, 2.8505, 11.853351], [2.8505, 2.8505, 19.755585], [2.850565, 2.6e-05, 1.975558], [2.850565, 2.6e-05, 9.877792], [2.850565, 2.6e-05, 17.780026], [5.700986, 2.850198, 1.975558], [5.700986, 2.850198, 9.877792], [5.700986, 2.850198, 17.780026], [2.850435, 5.700974, 5.926675], [2.850435, 5.700974, 13.828909], [1.4e-05, 2.850802, 5.926675], [1.4e-05, 2.850802, 13.828909], [1.4e-05, 2.850802, 21.731143], [1.131625, 1.72374, 23.258243], [1.131625, 1.72374, 31.370485], [1.131625, 1.72374, 39.482727], [3.941746, 1.104277, 24.107267], [3.941746, 1.104277, 32.219509], [3.941746, 1.104277, 40.331751], [3.941746, 1.104277, 0.348063], [1.759254, 4.596723, 23.411142], [1.759254, 4.596723, 31.523384], [1.759254, 4.596723, 39.635626], [4.569375, 3.97726, 24.260165], [4.569375, 3.97726, 32.372407], [4.569375, 3.97726, 40.484649], [4.569375, 3.97726, 0.500961], [0.539073, 0.19189, 25.787265], [0.539073, 0.19189, 33.899507], [0.539073, 0.19189, 42.011749], [2.215555, 2.994012, 25.787265], [2.215555, 2.994012, 33.899507], [2.215555, 2.994012, 42.011749], [1.131625, 1.72374, 28.316286], [1.131625, 1.72374, 36.428528], [1.131625, 1.72374, 44.54077], [3.941746, 1.104277, 27.467263], [3.941746, 1.104277, 35.579505], [3.941746, 1.104277, 43.691747], [1.759254, 4.596723, 28.163388], [1.759254, 4.596723, 36.27563], [1.759254, 4.596723, 44.387872], [4.569375, 3.97726, 27.314364], [4.569375, 3.97726, 35.426606], [4.569375, 3.97726, 43.538848], [5.161927, 5.50911, 21.731144], [5.161927, 5.50911, 29.843386], [5.161927, 5.50911, 37.955628], [5.161927, 5.50911, 46.06787], [3.485445, 2.706988, 29.843386], [3.485445, 2.706988, 37.955628], [3.485445, 2.706988, 46.06787], [-0.0, -0.0, 23.759204], [-0.0, -0.0, 31.871446], [-0.0, -0.0, 39.983688], [2.8505, 2.8505, 23.759204], [2.8505, 2.8505, 31.871446], [2.8505, 2.8505, 39.983688], [2.8505, 2.8505, -0.0], [-0.0, -0.0, 27.815325], [-0.0, -0.0, 35.927567], [-0.0, -0.0, 44.039809], [2.8505, 2.8505, 27.815325], [2.8505, 2.8505, 35.927567], [2.8505, 2.8505, 44.039809], [2.884249, 5.473248, 25.787265], [2.884249, 5.473248, 33.899507], [2.884249, 5.473248, 42.011749], [5.640082, 2.666372, 25.787265], [5.640082, 2.666372, 33.899507], [5.640082, 2.666372, 42.011749], [2.816751, 0.227752, 21.731144], [2.816751, 0.227752, 29.843386], [2.816751, 0.227752, 37.955628], [2.816751, 0.227752, 46.06787], [0.060918, 3.034628, 29.843386], [0.060918, 3.034628, 37.955628], [0.060918, 3.034628, 46.06787]]}, "structure_after_relaxing_A": {"symbols": ["O", "O", "O", "O", "O", "O", "O", "O", "O", "O", "O", "O", "O", "O", "O", "O", "O", "O", "O", "O", "O", "O", "O", "O", "O", "O", "O", "O", "O", "O", "O", "O", "O", "Nb", "Nb", "Nb", "Nb", "Nb", "Nb", "Nb", "Nb", "Nb", "Nb", "Nb", "K", "K", "K", "Na", "Na", "Na", "K", "K", "Na", "Na", "Na", "O", "O", "O", "O", "O", "O", "O", "O", "O", "O", "O", "O", "O", "O", "O", "O", "O", "O", "O", "O", "O", "O", "O", "O", "O", "O", "O", "O", "O", "O", "O", "O", "O", "O", "O", "O", "O", "O", "O", "Sc", "Sc", "Sc", "Sc", "Sc", "Sc", "Sc", "Sc", "Sc", "Sc", "Sc", "Sc", "Sc", "La", "La", "La", "Bi", "Bi", "Bi", "La", "La", "La", "La", "Bi", "Bi", "Bi"], "cell": [[5.701, 0.0, 0.0], [0.0, 5.701, 0.0], [0.0, 0.0, 48.09593]], "positions": [[1.258533, 1.464435, 47.711521], [1.413089, 1.4374, 7.902117], [1.369828, 1.441204, 15.735329], [4.288487, 1.437975, 7.902359], [4.25227, 1.443292, 15.844943], [1.625466, 4.476296, 47.701698], [1.412513, 4.263025, 7.902109], [1.377346, 4.276387, 15.770253], [4.287911, 4.2636, 7.902351], [4.256884, 4.246725, 15.869696], [0.138075, 0.049682, 1.948406], [0.000295, 3.7e-05, 9.877792], [0.11969, 0.008925, 17.789484], [2.606119, 2.838491, 2.051973], [2.850308, 2.850487, 9.877792], [2.625613, 2.795546, 17.767903], [1.36735, 1.433525, 4.04574], [1.413089, 1.4374, 11.853468], [1.336022, 1.462036, 20.017261], [4.26161, 1.432265, 3.900658], [4.288487, 1.437975, 11.853226], [4.152781, 1.237535, 19.664769], [1.377415, 4.296643, 4.014347], [1.412513, 4.263025, 11.853475], [1.656844, 4.408615, 19.95422], [4.279334, 4.256895, 3.878973], [4.287911, 4.2636, 11.853234], [4.462039, 4.078038, 19.457829], [5.644704, 5.693948, 5.937326], [5.700705, 5.700963, 13.828909], [2.817871, 2.860496, 5.932456], [2.850692, 2.850513, 13.828909], [3.257118, 2.813501, 21.631374], [-0.010381, 0.02185, 0.047828], [0.0, 0.0, 7.902234], [0.155663, 0.018141, 15.80487], [2.8505, 2.8505, 7.902234], [2.992394, 2.852067, 15.817813], [0.158519, 0.013457, 4.001007], [0.0, 0.0, 11.853351], [-0.01128, 0.144278, 19.778043], [3.016515, 2.850571, 3.915866], [2.8505, 2.8505, 11.853351], [2.961111, 3.023353, 19.748501], [2.890684, -0.023778, 2.003346], [2.850565, 2.6e-05, 9.877792], [2.883467, 0.023042, 17.731305], [5.861649, 2.912257, 2.138121], [5.700986, 2.850198, 9.877792], [5.874133, 3.002163, 17.653674], [2.899269, 5.701055, 5.94605], [2.850435, 5.700974, 13.828909], [0.189902, 2.863654, 5.998446], [1.4e-05, 2.850802, 13.828909], [0.037109, 3.067959, 21.854876], [1.252077, 1.623491, 23.260714], [1.131625, 1.72374, 31.370485], [1.138495, 1.716754, 39.469028], [3.973394, 1.100187, 23.960887], [3.941746, 1.104277, 32.219509], [3.942745, 1.104834, 40.33407], [4.132228, 1.090036, -0.025693], [1.811945, 4.625243, 23.449177], [1.759254, 4.596723, 31.523384], [1.757036, 4.590576, 39.62727], [4.560463, 4.003065, 24.246931], [4.569375, 3.97726, 32.372407], [4.565548, 3.980449, 40.497853], [4.706452, 3.935074, 0.14511], [0.538745, 0.146816, 25.777432], [0.539073, 0.19189, 33.899507], [0.541337, 0.159308, 41.991802], [2.224119, 3.004922, 25.772471], [2.215555, 2.994012, 33.899507], [2.217106, 2.989703, 41.999587], [1.14911, 1.720927, 28.3247], [1.131625, 1.72374, 36.428528], [1.20446, 1.641888, 44.533647], [3.9475, 1.114697, 27.443658], [3.941746, 1.104277, 35.579505], [3.958875, 1.08024, 43.745093], [1.766441, 4.600675, 28.154199], [1.759254, 4.596723, 36.27563], [1.784744, 4.599498, 44.324452], [4.575105, 3.985814, 27.288537], [4.569375, 3.97726, 35.426606], [4.591895, 3.956913, 43.565169], [5.321278, 5.468101, 21.631025], [5.163734, 5.510016, 29.835067], [5.161927, 5.50911, 37.955628], [5.266851, 5.390377, 46.065127], [3.492192, 2.710938, 29.837138], [3.485445, 2.706988, 37.955628], [3.398138, 2.804924, 46.052266], [0.069448, 0.020004, 23.767816], [0.0, 0.0, 31.871446], [0.003095, 0.006377, 39.975954], [2.796551, 2.852822, 23.743721], [2.8505, 2.8505, 31.871446], [2.84591, 2.847064, 39.979111], [2.893395, 2.883064, 0.020447], [0.01076, 0.019347, 27.802295], [0.0, 0.0, 35.927567], [0.046793, 0.015825, 43.989649], [2.850989, 2.855896, 27.804896], [2.8505, 2.8505, 35.927567], [2.799943, 2.82694, 44.029713], [2.904973, 5.49048, 25.751158], [2.884249, 5.473248, 33.899507], [2.894118, 5.469812, 42.019423], [5.62333, 2.741185, 25.739986], [5.640082, 2.666372, 33.899507], [5.627287, 2.698802, 42.022262], [2.828034, 0.255732, 21.861435], [2.817978, 0.229323, 29.835839], [2.816751, 0.227752, 37.955628], [2.792169, 0.20898, 45.997831], [0.067214, 3.037949, 29.839761], [0.060918, 3.034628, 37.955628], [-0.104246, 3.147226, 46.187117]]}}, "run_times": ["r²SCAN relaxation of a strained layer in the DFT code, 4 runs (20 atoms): 40 to 72 s each on 16 vCPUs (AMD EPYC, Intel Xeon).", "r²SCAN bands and permittivity of a strained layer in the DFT code, 2 runs (20 atoms): 62 to 76 s each on 16 vCPUs (AMD EPYC).", "r²SCAN, HSE06, dielectric-dependent hybrid and spin–orbit levels of a strained layer in the DFT code, 2 runs (20 atoms): 102 to 236 s each on 16 vCPUs (AMD EPYC, Intel Xeon).", "r²SCAN relaxation of the superlattice (120 atoms): 466 s on 16 vCPUs (AMD EPYC)."]}